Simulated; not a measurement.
{"formula": "C10H6Br6HgN2", "space_group": "C2/m", "property": "orbital make-up of the electronic states", "method": {"name": "r²SCAN+rVV10, with Löwdin's projections of the states", "program": "our DFT code", "known_error": "In our tests on 61 crystals, our DFT code and VASP agreed within 0.05 eV on a centre and 1 point on a share nine times in ten, but another choice of orbitals often changes a share by 10 to 60% of itself, and typically moves a centre by 0.1 eV, or by 0.3 for an early metal's d and 0.7 for a metal's p."}, "notes": ["Our DFT code projects the states on free atoms' orbitals, made orthogonal by Löwdin's method, and our own script averages over energy, so counts and shares are approximate.", "A shell's centre is the mean energy of the middle 80% of its filled states, over all its element's atoms, and its marks are the means around their 10% and 90% points. Its count includes its share of the bonds, so a formally empty shell has one too.", "Energies are from the valence-band top, and states are counted down to −12 eV, or −17 for Hg 5d. A shell may have gaps between its marks, so its centre is a mean and needn't be a level. Weight in a distant band can pull a mark far out, and the centre too.", "The shares of the highest filled and the lowest empty state are means over any states that are degenerate with them. Those within 0.3 eV can differ, since a flatter band nearby can outweigh that state.", "The rest of the states lies in shells that aren't named, such as most elements' outer s, or in no orbital, as between the atoms. Most metals' empty p shells aren't projected on, so their neighbours' counts and shares take in part of that weight.", "These states are calculated without spin–orbit coupling, which would split Br 4p and Hg 5d.", "The remaining notes are on the crystal's structure and ground state.", "The gap in r²SCAN+rVV10 is typically 20 to 30% too narrow, by our tests."], "caution": "Some of these results are doubtful; see the notes after them.", "values": {"filled_shells": {"Hg 5d": {"electrons_per_atom": 10.0, "centre_eV": -5.42, "lower_mark_eV": -6.0, "upper_mark_eV": -3.8}, "C 2p": {"electrons_per_atom": 2.7, "centre_eV": -5.6, "lower_mark_eV": -10.3, "upper_mark_eV": -1.5}, "N 2p": {"electrons_per_atom": 3.5, "centre_eV": -4.62, "lower_mark_eV": -9.4, "upper_mark_eV": -1.2}, "H 1s": {"electrons_per_atom": 0.7, "centre_eV": -6.43, "lower_mark_eV": -10.1, "upper_mark_eV": -3.7}, "Br 4p": {"electrons_per_atom": 5.2, "centre_eV": -2.16, "lower_mark_eV": -5.3, "upper_mark_eV": -0.7}}, "shares_within_0.3_eV_of_the_valence_band_top_percent": {"Br 4p": 87, "Hg 5d": 10, "C 2p": 2, "the rest": 1}, "shares_within_0.3_eV_of_the_conduction_band_bottom_percent": {"C 2p": 38, "N 2p": 16, "Br 4p": 14, "H 1s": 1, "the rest": 31}, "shares_of_the_highest_filled_state_percent": {"Br 4p": 88, "Hg 5d": 10, "C 2p": 2}, "shares_of_the_lowest_empty_state_percent": {"C 2p": 30, "Br 4p": 17, "N 2p": 13, "H 1s": 1, "the rest": 38}}, "structure": {"cell": {"a": 20.134, "b": 20.606, "c": 3.912, "beta": 100.02}, "sites": [["Hg", "2a", 0, 0, 0], ["Hg", "2b", 0, 0.5, 0], ["C", "4g", 0, 0.2463, 0], ["C", "4i", 0.2503, 0, 0.88], ["C", "8j", 0.0537, 0.3488, 0.1653], ["C", "8j", 0.0548, 0.2815, 0.1687], ["C", "8j", 0.1548, 0.0563, 0.0324], ["C", "8j", 0.218, 0.0574, 0.9361], ["N", "4g", 0, 0.3809, 0], ["N", "4i", 0.1244, 0, 0.0737], ["H", "4g", 0, 0.1938, 0], ["H", "4i", 0.2987, 0, 0.7945], ["H", "8j", 0.0955, 0.3776, 0.2967], ["H", "8j", 0.1278, 0.1004, 0.0712], ["Br", "4h", 0, 0.0959, 0.5], ["Br", "4i", 0.3994, 0, 0.4221], ["Br", "8j", 0.1316, 0.2376, 0.406], ["Br", "8j", 0.2399, 0.3626, 0.1288]], "relaxed_in": "r²SCAN+rVV10", "starting_structure": "a measured one from the Crystallography Open Database"}, "ground_state": {"method": "r²SCAN+rVV10", "program": "our DFT code", "energy_above_hull_meV_per_atom": 281, "magnetic_order": "none"}, "notes_on_the_results": {"notes": ["What a shell has below the lowest energy that is counted, as in the 2s bands of N, O and F, is left out, so its count can be short. That limit may run through a band here, so the marks and centres of C 2p and H 1s may depend on it.", "The remaining notes are on the crystal's structure and ground state.", "Its volume ends 6% smaller than in the measured structure from which it began. The calculation leaves out thermal and zero-point expansion.", "The crystal's relaxation began in space group P-1 with 50 atoms in the primitive cell, and ended within 0.03 Å of the higher symmetry of space group C2/m."]}, "run_times": {"this_property": ["Our DFT code, r²SCAN+rVV10 single point with density of states (50 atoms, 63 k-points, 240-point k-mesh for the density of states): 3.1 min on 16 vCPUs (AMD EPYC)."]}}